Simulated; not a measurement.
{"formula": "La5As4Br", "space_group": "I4/m", "property": "Bader charges", "method": {"name": "r²SCAN+rVV10, with Bader's analysis of the density", "program": "our DFT code", "known_error": "In our tests on over 100 crystals, our DFT code's and VASP's mean charges of an element differed by 0.01 e in the median, and by about 0.3 e at most, in perchlorates, where our DFT code's match a calculation with all the electrons."}, "notes": ["A Bader charge is not an oxidation state: in a salt it's usually smaller, and in an alloy it also counts how the atoms share the space.", "Our own script averages the atoms' charges, and gives any maximum of the density on a bond between two like atoms of a non-metal or metalloid to those atoms.", "Electrons between the atoms, as in an electride, count as an atom's unless the density has a maximum there."], "values": {"mean_charges_e": {"La": 1.6, "As": -1.77, "Br": -0.89}, "mean_basin_volumes_Å3": {"La": 23.5, "As": 35.7, "Br": 31.6}}, "structure": {"cell": {"a": 9.743, "c": 6.153}, "sites": [["La", "2a", 0, 0, 0], ["La", "8h", 0.1875, 0.3952, 0], ["As", "8h", 0.1024, 0.7034, 0], ["Br", "2b", 0, 0, 0.5]], "relaxed_in": "r²SCAN+rVV10", "starting_structure": "a calculated one from the Alexandria database"}, "ground_state": {"method": "r²SCAN+rVV10", "program": "our DFT code", "energy_above_hull_meV_per_atom": 6, "magnetic_order": "none"}, "run_times": {"this_property": ["Our DFT code, r²SCAN+rVV10 single point with Bader charges (10 atoms, 320 k-points): 8 s on 16 vCPUs (AMD EPYC)."]}}